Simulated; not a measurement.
{"formula": "Cs2Pm2PuS6", "space_group": "C2/m", "property": "effective masses", "method": {"name": "r²SCAN+rVV10 without spin–orbit coupling or phonons, as the bare bands' conductivity masses, averaged over each edge's carriers at 300 K", "program": "Our DFT code and BoltzTraP2 26.3.1 (and our DFT code for the ground state's spin–orbit coupling)", "known_error": "We have no test on magnets or on bands as narrow as its electrons', whose masses depend strongly on the functional, and whose real carriers often hop as small polarons."}, "notes": ["A carrier's mass is the harmonic mean over directions.", "The distance to the next band is the least at one k-point, among the states within 0.1 eV of the edge.", "The masses are averaged over magnetic domains.", "Real 4f levels, which are left out, can lie within the gap, and then take the place of a band edge.", "The moments are held in their order, which a real crystal may have lost at 300 K. Another order, even of nearly the same energy, can halve or double a heavy mass.", "Values are capped at 50 mₑ. A heavier mass is only rough, and the interpolation's noise can make it far too light.", "In reality an actinide's 5f bands are much changed by spin–orbit coupling and by correlation, which are left out, so the figures for any edge that is made of them are only a rough guide.", "The remaining notes are on the crystal's structure and ground state.", "Pm is calculated as trivalent, with its 4f electrons held in the core, so their moment and levels are left out. Its PAW file is pslibrary's, regenerated with an added f projector that was set by agreement with VASP.", "A partly filled 5f shell has several states in r²SCAN, and a calculation can end in one that is up to 0.1 eV per atom above the lowest, with another gap and another ranking of the magnetic orders.", "r²SCAN puts the filled 5f levels of plutonium too high and the empty ones too low, so the real gap may be much wider than r²SCAN's.", "r²SCAN+rVV10 can choose the wrong magnetic order, or give one to a crystal that really has none."], "caution": "Some of these results are doubtful; see the notes after them.", "values": {"electron_mass_mₑ": 50, "electron_masses_by_direction_mₑ": {"along a": 25, "along b": "over 50", "normal to the ab plane": "over 50"}, "electron_density_of_states_mass_mₑ": 16, "effective_density_of_conduction_states_at_300_K_per_cm3": 1.6e+21, "distance_to_the_next_conduction_band_of_its_spin_eV": 0.18, "hole_mass_mₑ": 2.5, "hole_masses_by_direction_mₑ": {"along b": 1.7, "along a": 2.0, "normal to the ab plane": 14}, "hole_density_of_states_mass_mₑ": 2.6, "effective_density_of_valence_states_at_300_K_per_cm3": 1e+20, "distance_to_the_next_valence_band_of_its_spin_eV": 0.21}, "structure": {"cell": {"a": 7.091, "b": 12.285, "c": 8.512, "beta": 106.68}, "sites": [["Cs", "4g", 0, 0.1699, 0], ["Pm", "4h", 0, 0.3337, 0.5], ["Pu", "2c", 0, 0, 0.5], ["S", "4i", 0.2567, 0, 0.3195], ["S", "8j", 0.2212, 0.1613, 0.6807]], "relaxed_in": "r²SCAN+rVV10", "starting_structure": "a calculated one from the Alexandria database"}, "ground_state": {"method": "r²SCAN+rVV10", "program": "Our DFT code, and our DFT code for spin–orbit coupling", "energy_above_hull_meV_per_atom": 20, "magnetic_order_without_4f_moments": "antiferromagnetic"}, "notes_on_the_results": {"notes": ["Electrons: 24.7 mₑ along a, 60 along b and 310 normal to the ab plane, with a harmonic mean of 49.8. Their density-of-states mass, with all bands and valleys, is 15.8 mₑ. At the edge's own wavevector, the next band of its spin lies 0.26 eV higher. Among the states within 0.1 eV of the edge, that vertical distance falls to about 0.18 eV.", "The gap of these bands, 0.91 eV, is well under HSE06's, 2.18, so their edges may be other states than the real ones, or have other shapes.", "The magnetic cell is twice as large as the crystal's primitive cell. That folds the bands, so the next band can be the same one, brought from another wavevector.", "The remaining notes are on the crystal's structure and ground state.", "The ground state's moments on plutonium are the spins alone, without the orbital moments that spin–orbit coupling brings. The real moments on plutonium, and their order, may be quite different, or they may vanish.", "In its magnetic order, a distortion strains the crystal by up to 0.4% and shifts atoms by up to 0.01 Å, which is averaged out in the structure that is given.", "The earlier builds can't add it with PAW files that hold 4f electrons in the core. The runs started from the ground state's moments, but not from its filling of the f orbitals, and may have ended in another. The two runs' gaps are 0.93 eV with the coupling and 0.99 eV without it, and the gap that is given adds that change to the ground state's own. The run with the coupling was started afresh, and also from the state without it. The starts ended within 0.1 meV per atom of each other, and the first is given. The spins' common axis was held where it started, and another may be lower in energy."]}, "run_times": {"this_property": ["Our DFT code, r²SCAN+rVV10 single point with band energies, 6 runs (22 atoms, 72 k-points, spin-polarised): from 69 s (bands at 1 k-point) to 5.0 min (bands at 263 k-points) on 16 vCPUs (AMD EPYC), summing to 16 min.", "BoltzTraP2, band interpolation and Boltzmann transport (22 atoms, 16 bands, 368 irreducible k-points): 9 s on 4 vCPUs (AMD EPYC).", "Together these used 4.2 vCPU-hours."]}}